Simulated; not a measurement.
{"formula": "CsAl3P6O20", "space_group": "Aea2", "property": "orbital make-up of the electronic states", "method": {"name": "r²SCAN, with Löwdin's projections of the states", "program": "our DFT code", "known_error": "In our tests on 61 crystals, our DFT code and VASP agreed within 0.05 eV on a centre and 1 point on a share nine times in ten, but another choice of orbitals often changes a share by 10 to 60% of itself, and typically moves a centre by 0.1 eV, or by 0.3 for an early metal's d and 0.7 for a metal's p."}, "notes": ["Our DFT code projects the states on free atoms' orbitals, made orthogonal by Löwdin's method, and our own script averages over energy, so counts and shares are approximate.", "A shell's centre is the mean energy of the middle 80% of its filled states, over all its element's atoms, and its marks are the means around their 10% and 90% points. Its count includes its share of the bonds, so a formally empty shell has one too.", "What a shell has below the lowest energy that is counted, as in the 2s bands of N, O and F, is left out, so its count can be short.", "Energies are from the valence-band top, and states are counted down to −12 eV, or −17 for Cs 5p. A shell may have gaps between its marks, so its centre is a mean and needn't be a level. Weight in a distant band can pull a mark far out, and the centre too.", "The shares of the highest filled and the lowest empty state are means over any states that are degenerate with them. Those within 0.3 eV can differ, since a flatter band nearby can outweigh that state.", "The empty d shell of Cs isn't projected on, so the other atoms' shares take in part of that weight.", "These states are calculated without spin–orbit coupling, which would split Cs 5p.", "The remaining notes are on the crystal's structure and ground state.", "The gap in r²SCAN is typically 20 to 30% too narrow, by our tests."], "caution": "Some of these results are doubtful; see the notes after them.", "values": {"filled_shells": {"Cs 5p": {"electrons_per_atom": 6.0, "centre_eV": -5.59, "lower_mark_eV": -6.0, "upper_mark_eV": -4.5}, "Al 3p": {"electrons_per_atom": 0.7, "centre_eV": -5.26, "lower_mark_eV": -7.7, "upper_mark_eV": -2.3}, "P 3p": {"electrons_per_atom": 1.1, "centre_eV": -5.56, "lower_mark_eV": -9.1, "upper_mark_eV": -2.1}, "O 2p": {"electrons_per_atom": 5.1, "centre_eV": -2.99, "lower_mark_eV": -7.2, "upper_mark_eV": -0.5}}, "shares_within_0.3_eV_of_the_valence_band_top_percent": {"O 2p": 97, "P 3p": 1, "the rest": 2}, "shares_within_0.3_eV_of_the_conduction_band_bottom_percent": {"O 2p": 3, "Al 3p": 2, "P 3p": 1, "the rest": 94}, "shares_of_the_highest_filled_state_percent": {"O 2p": 98, "the rest": 1}, "shares_of_the_lowest_empty_state_percent": {"O 2p": 2, "the rest": 98}}, "structure": {"cell": {"a": 12.223, "b": 13.335, "c": 10.058}, "sites": [["Cs", "4a", 0, 0, -0.0002], ["Al", "4a", 0, 0, 0.3801], ["Al", "8b", 0.2212, 0.2281, 0.5491], ["P", "8b", 0.0424, 0.3124, 0.0661], ["P", "8b", 0.1953, 0.3669, 0.2701], ["P", "8b", 0.2195, 0.0773, 0.3028], ["O", "8b", 0.0518, 0.4051, 0.9779], ["O", "8b", 0.0709, 0.2278, 0.5745], ["O", "8b", 0.0734, 0.352, 0.215], ["O", "8b", 0.1052, 0.035, 0.2703], ["O", "8b", 0.1257, 0.2344, 0.0292], ["O", "8b", 0.1961, 0.4841, 0.2975], ["O", "8b", 0.2018, 0.3152, 0.4005], ["O", "8b", 0.2216, 0.1126, 0.4446], ["O", "8b", 0.225, 0.3438, 0.6617], ["O", "8b", 0.2407, 0.1489, 0.7012]], "relaxed_in": "r²SCAN", "starting_structure": "a measured one from the Crystallography Open Database"}, "ground_state": {"method": "r²SCAN", "program": "our DFT code", "energy_above_hull_meV_per_atom": 4, "magnetic_order": "none"}, "notes_on_the_results": {"notes": ["The highest energy at which Cs 5p holds most of the states is −5.52 eV, with no empty range between that and the next filled states.", "The rest of the states lies in shells that aren't named, such as most elements' outer s, or in no orbital, as between the atoms. At the conduction-band bottom it is so large that the named shells are a poor description. Most metals' empty p shells aren't projected on, so their neighbours' counts and shares take in part of that weight."]}, "run_times": {"this_property": ["Our DFT code, r²SCAN single point with density of states (60 atoms, 3×3×3 k-mesh, 245-point k-mesh for the density of states): 3.5 min on 16 vCPUs (AMD EPYC)."]}}